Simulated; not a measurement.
{"film": "W", "face": "W(110)", "precursor": "WOCl4", "co_reactants": ["SiH4"], "about": "A calculated cycle of thermal atomic layer deposition (ALD), in growth on one face of the film itself, so it says nothing of nucleation on another material. Its values are calculated, and use a measurement only where they say so. The precursor and the process may never have been tried, and volatility wasn't calculated. * marks an adsorbed species, (g) a gas and (s) a solid. Formulas show which atoms are joined, and no multiple bonds.", "caveat": "In rev-vdW-DF2's tests of this slab with Cl, CO and an adatom, a finer k-mesh than the energies' moved an energy of adsorption by up to 0.04 eV (2.1%), a wider cell (where the site was the same) by 0.010 eV (0.5%), and more held layers by 0.02 eV (0.8%), where the percentages are of those energies' mean size.", "series": ["Thermal ALD on W(110) with SiH4, in which the metal's precursor changes", "Thermal ALD on W(110) from WOCl4, in which the co-reactant changes", "Thermal ALD from WOCl4 and SiH4, in which the film or its face changes"], "conditions": "WOCl4 at 10 Pa for 2 s, then SiH4 at 100 Pa for 10 s, each followed by 5 s in vacuum.", "method": {"slab": "The slab was cut from the crystal at rev-vdW-DF2's lattice (a = 3.172 Å), and is 6.7 Å thick, with its lowest 50% of atoms held.", "dft": "Plane-wave PAW DFT in our DFT code. Each adsorbed fragment and each step was calculated alone on a slab about 11 to 14 Å wide. Learned potentials proposed poses and paths, and rev-vdW-DF2 gave the structures and the adsorbates' harmonic vibrations. r²SCAN+rVV10, optB88-vdW and RPBE are single points on those. optB88-vdW is close kin to rev-vdW-DF2, so their agreement shows little. RPBE has no dispersion, and can leave a molecule unbound on those structures, which acts as a false barrier to its landing, so its kinetics means little for bulky precursors.", "network": "The steps were listed by rule: the loss of each ligand, the scissions of small fragments, chosen transfers of H and of ligands, and the ways to volatile products. A step outside that list may be faster. A metal complex or silane that any of our cycles doses is taken only in the pose in which it lands, even where a step makes it on the face. Some have a form that is lower by 0.2 to about 2 eV, so such a step can be far too slow.", "rates": "Harmonic transition-state theory, on the adsorbates' own modes less a saddle's lowest, with those under 50 cm⁻¹ raised to that, and ideal gases with their full entropy. There's no tunnelling, and equivalent paths count once. Diffusion and a molecule's landing in its adsorbed state are assumed to have no barrier. An atom joins or leaves a solid, with no barrier, as a bare adatom. On a flat face a lone one usually lies well above the solid, so the last ligand may leave more easily at a real step or island. A metal atom can also do so with one of the face's O, as at a kink, and in a further run with one halogen. Either can give etching, which may or may not be real. Where DFT's layers of a compound film's own elements, or of Al or Zn, gather into islands, atoms also pass straight between those and the solids, which can speed etching as well as growth, though a step's values are a lone adatom's. Other atoms first have to leave theirs.", "simulation": "Our own mean-field rate equations, with 15 sites a nm² and nothing fitted to measurements, ran from the clean face for up to 100 cycles. Residues can go on building up for thousands, so even a growth that isn't marked as still changing may later fall, or stop. By-products never return, one with a metal, Si or B but no C or H leaves no faster than its vapour pressure in that functional allows (where it isn't also a reactant, and the calculated solids and 100 Pa of O2 can make it up; RPBE's is often many powers of ten above the others', and can give false etching), and the face keeps its structure. In a cycle, residues stay on top and block the face, and a solid that their chemical potentials favour is only noted. The precursor was also run by itself, on the steps that all its cycles on this face share, and once more with its metal's carbides, nitrides, oxides and phosphides free to grow and one atomic layer of the film within reach. Any carbon of its own can also become graphite, with no barrier, in a third such run, and in no other. In those three its own O, and its N except on a nitride, are crowded as its other fragments are. No other solid has a surface of its own, so the model can miss the growth of an oxide that ends a real window. The cycles ended sooner only where they repeated exactly, or were very slow to integrate. Any others are marked as still changing if their deposit varied by over 5% plus 0.005 atoms a nm² in the last 30, unless they swing. A swing's mean can depend on the time steps. Si or B that nothing takes up stays adsorbed, so its dose limits itself by assumption. Bare foreign adatoms that are under 1e-20 a site name no solid, unless the face also holds islands of them, or bare carbon chains.", "crowding": "A fragment's binding weakens as in DFT's layers of it, or of one with the same two or more atoms other than H, and steeply beyond the densest, which a small cell can make too sharp for a large ligand. Any other, and NH3, is raised by the layer's spreading pressure times its van der Waals footprint, and if it's volatile by at most its binding. Any attraction in DFT's layers is left out, unless single atoms gather into islands. A gas with a calculated vapour pressure counts as volatile above 1e-4 Pa, a sharp switch that can itself start or stop the growth. Only this cycle's own layers lend their curves, so another cycle on this face may crowd the same fragment differently. A molecule that may lie on top of the layer takes almost no room, so one that evaporates slowly can pile up past a layer. A metal complex's saddle is raised as its reactants are, and any other by the mean of its two sides. There are no hydrogen bonds between unlike species, so NH3 and H2O are hindered too much. In 5678 of our rev-vdW-DF2 calculations of a fragment or a saddle in a layer of another, made after this rule was chosen, the mean rise was 0.52 eV, and 0.80 eV by this rule, whose mean error was 0.50 eV (77% of the rises' mean size). 40% of those layers were of O, CO, Cl or F, and 75% on pure metals. A full layer can jam, since a step's products need their whole size in it, which can give a false lack of growth. Growth can be very sensitive to those sizes: making one residue 7% smaller cut one cycle's a hundredfold, and giving fragments that differ only in H their own sizes, in place of one, moved some onsets by over 200 K, in several functionals alike. The model also assumes that H crowds only H, that bare metal atoms crowd only each other, that a co-reactant's own O, N, halogen, Si, B, Al or Zn species crowd only each other (but for O beside a halide or oxide precursor), and that all the rest crowd each other. In DFT's layers those groups do crowd each other. The assumption stands in for a real layer's defects and for reactions on top of it, so the groups' amounts can add up to more than a real face holds. One further run has a single group."}, "checks_against_measurements": ["This model missed our pass mark against published processes (70% of each outcome right, and temperatures within 50 K, better than guessing their median and 75% in order). So did an earlier version, whose cases guided its changes. It ran at its own doses, on flat faces, and is fitted to no case, but wasn't built blind to any. Growth counted, self-limited or not, at any temperature that the paper tried, unless one foreign solid stayed favoured. The figures are rev-vdW-DF2's. Its new cases are too few for a pass. Of 6 processes that grew the metal, it grew it in 3, but all of those are just old cases with one more dose. In 6 that grew an oxide or a nitride, it grew no metal, but nothing else either. For 7 precursors, its temperatures of decomposition were a mean 219 K from the published ones (42% of the absolute temperature; +162 K with its sign), or 120 K (23%; +40 K) if their carbon can become graphite, against 85 K for guessing their median. Many of the published ones are only upper bounds, and one is disputed. On the old cases, which are no test of the changes, it grew the metal in 19 of the 24 that did (RPBE in 4, and rev-vdW-DF2 in 2 if every adsorbate crowds every other), and wrongly in 3 of the 11 that didn't. It was off by 78 K (16%; +58 K) in 18 lowest reported temperatures of growth, against 47 K for guessing, and by 267 K (50%; +255 K) in 8 of decomposition, or 126 K (24%; +37 K) with graphite, against 86 K. Temperatures outside 50 to 650 °C count as those ends, and without graphite 9 of the 15 precursors didn't decompose below 650 °C. Most of the processes that grew the metal burn the ligands of Ru, Rh or Ir, and none confirms the model's growth from a chloride, or of a silicide or an aluminide.", "The model also missed our pass mark on published processes for Co, Cu, Ni, Pt, W and four nitrides, with no silicide or aluminide among them. They were listed beforehand, but the model was then changed after runs on closely related cycles, and a few weren't calculated. In rev-vdW-DF2 it grew the metal in 13 of 15 that did (7 if every adsorbate crowds every other, and 4 in RPBE), though two of those were only a Cu precursor's own decomposition. The count stayed at 13 until more of nitrogen's steps were added, which made it 14, but that came after these results had been seen, so the gain is no test. It grew the metal in just 2 of 12 more that had been set aside as poorer tests. It grew a conducting nitride in 2 of 10 that did, and only from 450 °C. Of 28 that gave an oxide, another nitride or nothing, it wrongly grew the conductor in 11 (4 with that crowding), and nothing in 14. With O₂ or O₃ as the only co-reactant, all 12 processes of Co, Cu, Ni and W really gave oxides, but it gave the metal in 7. It was off by a mean 122 K (23% of the absolute temperature; +89 K with its sign) in 11 lowest reported temperatures of growth, most of all on the nitrides, against 79 K for guessing their median. In 11 temperatures of decomposition, many only bounds and none on Cu or Ni, it was off by 264 K (51%; +264 K), or 135 K (26%; +84 K) with graphite, against 66 K. Those figures count as 650 °C the 2 that didn't grow below that, and the 7 that didn't decompose (1 with graphite).", "Against the tabulated enthalpies of 26 whole reactions of 12 precursors (halides, carbonyls and RuO₄), for each molecule of precursor, the mean absolute error was 1.57 eV (47% of the mean size) in rev-vdW-DF2, 1.59 (47%) in r²SCAN+rVV10, 1.94 (57%) in optB88-vdW and 1.76 (52%) in RPBE. Every one was too far uphill in every method, so the methods' spread doesn't show this error. VASP repeated three of them in all but RPBE, and was a further 0.05 to 0.36 eV uphill (2% to 13% of the error). In rev-vdW-DF2, 93 differences between them of over 0.3 eV (5.1 on average) were 15% off, and 95% had the right sign. So rev-vdW-DF2 missed our pass mark (0.5 eV and 15%). For 3 that burn two precursors' ligands, the mean absolute error was 5.53 eV (8.9% of the mean size) in rev-vdW-DF2, 4.46 (7.1%) in r²SCAN+rVV10, 5.67 (9.1%) in optB88-vdW and 4.88 (7.8%) in RPBE. So rev-vdW-DF2 missed our pass mark (the same).", "Against 15 barriers of small molecules on Ru, Rh, Ir and NiAl, derived from measurements (three are those of functionals that match molecular beams, one of them RPBE), the mean absolute error was 0.41 eV (46% of the mean size) in rev-vdW-DF2, 0.50 (55%) in r²SCAN+rVV10, 0.35 (39%) in optB88-vdW and 0.16 (18%) in RPBE. On average rev-vdW-DF2 put the 7 from the gas 0.56 eV (77%) too low, the 5 splittings on the surface 0.29 eV (31%) too low and the 3 recombinations 0.28 eV (22%) too high. In rev-vdW-DF2, 29 differences between them of over 0.2 eV (0.87 on average) were 58% off, and 86% had the right sign. So rev-vdW-DF2 missed our pass mark (0.2 eV and 25%, with differences under 50% off and 85% right in sign). RPBE met it. Trends between faces are barely tested. No measured case had a halogen, a precursor or a large ligand, or was on Mo or a silicide.", "Against 9 binding energies of H, O and small molecules on Ru, Rh and Ir, derived from measurements, the mean absolute error was 0.33 eV (29% of the mean size) in rev-vdW-DF2, 0.49 (43%) in r²SCAN+rVV10, 0.33 (29%) in optB88-vdW and 0.29 (25%) in RPBE. In rev-vdW-DF2, all of them were too strong. RPBE's error is mostly that of NH₃ and two alkanes, which it binds too weakly or not at all. In rev-vdW-DF2, 7 differences between them of over 0.2 eV (0.61 on average) were 25% off, and 100% had the right sign. So rev-vdW-DF2 missed our pass mark (0.2 eV and 25%, with differences under 50% off and 85% right in sign). Trends between faces are barely tested. No measured case had a halogen, a precursor or a large ligand, or was on Mo or a compound."], "this_network": {"fragments": 45, "steps": {"with a saddle": 58, "with no saddle on their lowest proposed path": 3, "with an estimated top": 7, "dropped, since a fragment of theirs falls apart by itself": 1}, "layers": 8}, "how_steps_are_given": "Each functional's list is the reaction energy and the barrier (electronic, in eV), and log10 of the rate constant per second at 200, 300 and 400 °C. All are for the bare face, and count from reactants that lie apart, so crowding changes them. A rate is the constant times each reactant's coverage, and a landing's is for one site at its dose's pressure. The bonds and the prefactor are rev-vdW-DF2's, and the prefactor goes with the electronic barrier at 300 °C. The lists of fastest steps rank only scissions, chosen transfers and desorption, and not additions or most other reverse steps, which may be faster.", "cycle": {"simulation": "rev-vdW-DF2's at 325 °C", "outcome": "self-limited growth", "its last cycle's balance for each W atom, to two figures, without traces but with side reactions, which an endless supply of gas can make huge": "15 WOCl4(g) + 8.8 SiH4(g) → W(s) + 2.4 WCl4(g) + 8.6 WOCl3(g) + 3.4 WO2Cl2(g) + 0.71 SiCl4(g) + 0.48 SiHCl3(g) + 7.5 SiCl2(g) + 17 H2(g)", "doubt": "For its gases to leave at 325 °C, the model's crowding has to weaken their binding: WOCl3's by at least 2.6 eV, WO2Cl2's by at least 1.8 eV and WCl4's by at least 3.0 eV. On a real face they may stay, or react in another way.", "route": "One closed route along that cycle's net flows, for one unit of W. Others run beside it, so its net reaction needn't be the balance.", "net": {"reaction": "2 WOCl4(g) + 3 SiH4(g) → W(s) + WO2Cl2(g) + 3 SiCl2(g) + 6 H2(g)", "electronic energy, and free energy at 200, 300 and 400 °C with each gas at 1 bar, in eV": {"rev-vdW-DF2": [1.28, -2.27, -2.94, -3.61], "r²SCAN+rVV10": [2.12, -1.43, -2.1, -2.77], "optB88-vdW": [1.52, -2.03, -2.69, -3.37], "RPBE": [1.2, -2.35, -3.02, -3.69]}, "agreement": "The functionals agree on the sign at 300 °C, where they differ by up to 0.92 eV, or 34% of its mean size.", "by_other_methods": {"about": "Enthalpy at 298 K, partly from measurement. The gases and the solid's free atoms are in each method, in Gaussians, with rev-vdW-DF2's vibrations. The atoms condense by their elements' measured enthalpies of sublimation (CRC Handbook, 2000), and a compound forms from its elements in rev-vdW-DF2. It has no spin–orbit coupling, whose lowering of a heavy atom would put deposition further downhill. No rate or simulation uses it. Against the tabulated enthalpies of 12 reductions of gaseous halides and oxides by H₂, the mean absolute error was 0.46 eV (20% of the mean size) in ωB97M-V, 0.55 (23%) in ωB97M(2) and 0.35 (15%) in CCSD(T). So ωB97M-V missed our pass mark (0.5 eV and 15%). On the 26 reactions by which the slabs' methods were checked, the mean absolute error was 0.72 eV (21% of the mean size) in ωB97M-V, 0.85 (25%) in ωB97M(2) and 0.32 (9.4%) in CCSD(T). On the 3 that burn ligands, the mean absolute error was 1.68 eV (2.7% of the mean size) in ωB97M-V, 1.68 (2.7%) in ωB97M(2) and 0.32 (2.1%) in CCSD(T) (on the 1 that gave a value). No scored case had Rh or Ir.", "enthalpy_at_25_°C_eV": {"CCSD(T)": 0.65, "ωB97M-V": 0.01, "ωB97M(2)": 1.1}}}, "doses": [{"dose": "WOCl4", "sum": "2 WOCl4(g) + 3 Si* → W(s) + WO2Cl2(g) + 3 SiCl2(g)", "steps": [{"step": "WOCl4(g) → WOCl4*", "times": "2", "rev-vdW-DF2": [-4.74, 0.0, 3.6, 3.6, 3.6], "r²SCAN+rVV10": [-5.32, 0.0, 3.6, 3.6, 3.6], "optB88-vdW": [-4.64, 0.0, 3.6, 3.6, 3.6], "RPBE": [-2.7, 0.0, 3.6, 3.6, 3.6]}, {"step": "WOCl4* → WCl4* + O*", "rev-vdW-DF2": [-1.08, 0.14, 11.2, 11.5, 11.7], "r²SCAN+rVV10": [-1.16, 0.22, 10.4, 10.8, 11.1], "optB88-vdW": [-1.04, 0.13, 11.3, 11.6, 11.7], "RPBE": [-0.92, 0.09, 11.7, 11.9, 12.0], "bonds_at_the_saddle": "W–O 2.40 Å", "log10_prefactor": 12.7}, {"step": "WOCl4* → WOCl3* + Cl*, with no saddle by assumption", "note": "Many starts of WOCl4* fell apart as they relaxed on the learned potential PET-MAD, so the simulation lets it split and rejoin with no saddle, beside any path that has one. DFT didn't test that.", "reaction_energy_eV": {"rev-vdW-DF2": -1.22, "r²SCAN+rVV10": -1.28, "optB88-vdW": -1.22, "RPBE": -1.4}}, {"step": "WCl4* → WCl3* + Cl*", "note": "In DFT further bonds parted beyond its top.", "rev-vdW-DF2": [-0.52, 0.02, 12.6, 12.6, 12.6], "r²SCAN+rVV10": [-0.58, 0.0, 12.8, 12.8, 12.8], "optB88-vdW": [-0.53, 0.03, 12.5, 12.5, 12.6], "RPBE": [-0.84, 0.07, 12.1, 12.2, 12.3], "bonds_at_the_saddle": "W–Cl 2.79 Å", "log10_prefactor": 12.8}, {"step": "WOCl3* → WOCl2* + Cl*", "note": "In DFT further bonds parted beyond its top.", "rev-vdW-DF2": [-0.37, 0.21, 10.4, 10.8, 11.1], "r²SCAN+rVV10": [-0.51, 0.18, 10.7, 11.1, 11.3], "optB88-vdW": [-0.3, 0.27, 9.8, 10.3, 10.6], "RPBE": [-0.32, 0.49, 7.4, 8.3, 9.0], "bonds_at_the_saddle": "W–Cl 2.77 Å", "log10_prefactor": 12.7}, {"step": "WCl3* → WCl2* + Cl*", "rev-vdW-DF2": [-0.89, 0.41, 8.5, 9.3, 9.8], "r²SCAN+rVV10": [-1.0, 0.43, 8.3, 9.1, 9.6], "optB88-vdW": [-0.84, 0.41, 8.5, 9.3, 9.8], "RPBE": [-0.68, 0.56, 6.9, 7.9, 8.6], "bonds_at_the_saddle": "W–Cl 2.46 Å", "log10_prefactor": 12.8}, {"step": "WOCl2* → WOCl* + Cl*", "rev-vdW-DF2": [-0.9, 0.23, 10.2, 10.6, 10.9], "r²SCAN+rVV10": [-0.91, 0.25, 9.9, 10.4, 10.7], "optB88-vdW": [-0.86, 0.23, 10.2, 10.6, 10.9], "RPBE": [-0.73, 0.24, 10.1, 10.5, 10.8], "bonds_at_the_saddle": "W–Cl 2.79 Å", "log10_prefactor": 12.6}, {"step": "WCl2* → WCl* + Cl*", "rev-vdW-DF2": [0.08, 0.74, 5.3, 6.7, 7.7], "r²SCAN+rVV10": [-0.05, 0.8, 4.7, 6.2, 7.3], "optB88-vdW": [0.09, 0.75, 5.3, 6.7, 7.7], "RPBE": [-0.1, 0.79, 4.8, 6.3, 7.3], "bonds_at_the_saddle": "W–Cl 3.09 Å", "log10_prefactor": 13.2}, {"step": "WOCl* + O* → WO2Cl*", "rev-vdW-DF2": [0.89, 1.05, 2.3, 4.2, 5.6], "r²SCAN+rVV10": [0.94, 1.05, 2.3, 4.2, 5.6], "optB88-vdW": [0.87, 1.01, 2.7, 4.6, 5.9], "RPBE": [0.78, 0.88, 4.1, 5.7, 6.8], "bonds_at_the_saddle": "W–O 3.10 Å", "log10_prefactor": 13.4}, {"step": "WCl* → W* + Cl*", "rev-vdW-DF2": [-0.03, 0.47, 7.5, 8.4, 9.0], "r²SCAN+rVV10": [-0.03, 0.55, 6.6, 7.6, 8.3], "optB88-vdW": [0.03, 0.49, 7.3, 8.2, 8.8], "RPBE": [0.32, 0.77, 4.3, 5.7, 6.7], "bonds_at_the_saddle": "W–Cl 2.92 Å", "log10_prefactor": 12.5}, {"step": "WO2Cl* + Cl* → WO2Cl2*, with no saddle by assumption", "note": "Many starts of WO2Cl2* fell apart as they relaxed on the learned potential PET-MAD, so the simulation lets it split and rejoin with no saddle, beside any path that has one. DFT didn't test that.", "reaction_energy_eV": {"rev-vdW-DF2": 0.67, "r²SCAN+rVV10": 0.77, "optB88-vdW": 0.61, "RPBE": 0.78}}, {"step": "WO2Cl2* → WO2Cl2(g)", "rev-vdW-DF2": [4.09, 4.09, -25.0, -17.5, -12.3], "r²SCAN+rVV10": [4.62, 4.62, -30.6, -22.2, -16.3], "optB88-vdW": [4.08, 4.08, -24.8, -17.4, -12.2], "RPBE": [2.31, 2.31, -5.9, -1.8, 1.1], "log10_prefactor": 18.5}, {"step": "Cl* + Si* → SiCl*", "times": "3", "rev-vdW-DF2": [0.7, 1.1, 1.1, 3.1, 4.5], "r²SCAN+rVV10": [0.77, 1.23, -0.3, 2.0, 3.6], "optB88-vdW": [0.65, 1.06, 1.5, 3.5, 4.9], "RPBE": [0.33, 0.88, 3.4, 5.0, 6.2], "bonds_at_the_saddle": "Si–Cl 2.17 Å", "log10_prefactor": 12.8}, {"step": "SiCl* + Cl* → SiCl2*", "times": "3", "note": "In DFT further bonds parted beyond its top.", "rev-vdW-DF2": [1.28, 1.32, -1.1, 1.4, 3.1], "r²SCAN+rVV10": [1.49, 1.56, -3.7, -0.8, 1.3], "optB88-vdW": [1.26, 1.3, -0.9, 1.5, 3.2], "RPBE": [1.43, 1.51, -3.1, -0.3, 1.7], "bonds_at_the_saddle": "Si–Cl 2.55 Å", "log10_prefactor": 13.0}, {"step": "SiCl2* → SiCl2(g)", "times": "3", "rev-vdW-DF2": [3.08, 3.08, -14.9, -9.4, -5.5], "r²SCAN+rVV10": [3.59, 3.59, -20.3, -13.9, -9.3], "optB88-vdW": [2.96, 2.96, -13.6, -8.3, -4.6], "RPBE": [2.14, 2.14, -4.9, -1.1, 1.5], "log10_prefactor": 17.7}, {"step": "W* → W(s)", "reaction_energy_eV": {"rev-vdW-DF2": -1.3, "r²SCAN+rVV10": -1.36, "optB88-vdW": -1.22, "RPBE": -1.2}}]}, {"dose": "SiH4", "sum": "3 SiH4(g) → 6 H2(g) + 3 Si*", "steps": [{"step": "SiH4(g) → SiH4*", "times": "3", "rev-vdW-DF2": [-2.69, 0.0, 5.2, 5.1, 5.1], "r²SCAN+rVV10": [-3.17, 0.0, 5.2, 5.1, 5.1], "optB88-vdW": [-2.46, 0.0, 5.2, 5.1, 5.1], "RPBE": [-2.1, 0.0, 5.2, 5.1, 5.1]}, {"step": "SiH4* → SiH3* + H*, with no saddle by assumption", "times": "3", "note": "Many starts of SiH4* fell apart as they relaxed on the learned potential PET-MAD, so the simulation lets it split and rejoin with no saddle, beside any path that has one. DFT didn't test that.", "reaction_energy_eV": {"rev-vdW-DF2": -0.36, "r²SCAN+rVV10": -0.41, "optB88-vdW": -0.35, "RPBE": -0.36}}, {"step": "SiH3* → SiH2* + H*", "times": "3", "rev-vdW-DF2": [-0.38, 0.05, 13.0, 13.1, 13.1], "r²SCAN+rVV10": [-0.47, 0.05, 13.0, 13.1, 13.1], "optB88-vdW": [-0.35, 0.05, 13.0, 13.1, 13.1], "RPBE": [-0.39, 0.04, 13.0, 13.1, 13.1], "bonds_at_the_saddle": "Si–H 2.19 Å", "log10_prefactor": 13.5}, {"step": "SiH2* → SiH* + H*", "times": "3", "rev-vdW-DF2": [-0.44, 0.03, 12.8, 12.8, 12.8], "r²SCAN+rVV10": [-0.52, 0.03, 12.8, 12.8, 12.8], "optB88-vdW": [-0.43, 0.04, 12.7, 12.7, 12.7], "RPBE": [-0.44, 0.03, 12.7, 12.7, 12.8], "bonds_at_the_saddle": "Si–H 1.99 Å", "log10_prefactor": 13.0}, {"step": "SiH* → Si* + H*", "times": "3", "rev-vdW-DF2": [-0.34, 0.31, 10.2, 10.7, 11.1], "r²SCAN+rVV10": [-0.41, 0.36, 9.7, 10.3, 10.7], "optB88-vdW": [-0.3, 0.35, 9.8, 10.4, 10.8], "RPBE": [-0.27, 0.38, 9.4, 10.1, 10.5], "bonds_at_the_saddle": "Si–H 1.75 Å", "log10_prefactor": 13.4}, {"step": "2 H* → H2*", "times": "6", "rev-vdW-DF2": [1.03, 1.07, 2.5, 4.6, 6.0], "r²SCAN+rVV10": [1.21, 1.23, 0.6, 3.0, 4.8], "optB88-vdW": [1.0, 1.05, 2.8, 4.7, 6.1], "RPBE": [1.01, 1.06, 2.7, 4.7, 6.1], "bonds_at_the_saddle": "H–H 1.05 Å", "log10_prefactor": 14.0}, {"step": "H2* → H2(g)", "times": "6", "rev-vdW-DF2": [0.43, 0.43, 10.3, 11.0, 11.5], "r²SCAN+rVV10": [0.58, 0.58, 8.8, 9.7, 10.4], "optB88-vdW": [0.37, 0.37, 11.0, 11.5, 11.9], "RPBE": [0.25, 0.25, 12.2, 12.6, 12.8], "log10_prefactor": 14.8}]}]}, "competing_reactions": {"fastest_steps_of_each_reactant_and_ligand": {"WOCl4*": [{"step": "WOCl4* → WOCl3* + Cl*", "note": "Its lowest proposed path had no saddle. Any further barrier is the height of a pose on that path over the lowest one.", "rev-vdW-DF2": [-1.22, 0.0, 13.0, 13.1, 13.1], "r²SCAN+rVV10": [-1.28, 0.0, 13.0, 13.1, 13.1], "optB88-vdW": [-1.22, 0.0, 13.0, 13.1, 13.1], "RPBE": [-1.4, 0.0, 13.0, 13.1, 13.1], "log10_prefactor": 13.1}, {"step": "WOCl4* → WCl4* + O*", "values": "as above"}, {"step": "WOCl4* + SiH3* → WOCl3* + SiH3Cl*", "rev-vdW-DF2": [-0.41, 0.69, 5.1, 6.5, 7.4], "r²SCAN+rVV10": [-0.42, 0.73, 4.7, 6.1, 7.1], "optB88-vdW": [-0.41, 0.66, 5.4, 6.7, 7.6], "RPBE": [-0.85, 0.53, 6.8, 7.9, 8.6], "bonds_at_the_saddle": "W–Cl 3.75 Å, Cl–Si 2.12 Å", "log10_prefactor": 12.5}, {"step": "WOCl4* → WOCl4(g)", "rev-vdW-DF2": [4.74, 4.74, -31.9, -23.3, -17.2], "r²SCAN+rVV10": [5.32, 5.32, -38.1, -28.4, -21.6], "optB88-vdW": [4.64, 4.64, -30.9, -22.4, -16.5], "RPBE": [2.7, 2.7, -10.2, -5.4, -2.0], "log10_prefactor": 18.4}], "SiH4*": [{"step": "SiH4* → SiH3* + H*", "rev-vdW-DF2": [-0.36, 0.02, 12.9, 12.9, 12.9], "r²SCAN+rVV10": [-0.41, 0.02, 12.8, 12.9, 12.9], "optB88-vdW": [-0.35, 0.02, 12.8, 12.9, 12.9], "RPBE": [-0.36, 0.03, 12.8, 12.8, 12.8], "bonds_at_the_saddle": "Si–H 1.94 Å", "log10_prefactor": 13.1}, {"step": "SiH4* + Cl* → SiH3* + HCl*", "note": "Its top isn't a converged saddle, but is held where a learned potential's was.", "rev-vdW-DF2": [2.01, 2.12, -8.4, -4.4, -1.6], "r²SCAN+rVV10": [2.23, 2.32, -10.6, -6.2, -3.1], "optB88-vdW": [1.97, 2.08, -8.0, -4.1, -1.3], "RPBE": [1.82, 1.99, -7.0, -3.2, -0.6], "log10_prefactor": 14.2}, {"step": "SiH4* → SiH4(g)", "rev-vdW-DF2": [2.69, 2.69, -12.5, -7.5, -4.1], "r²SCAN+rVV10": [3.17, 3.17, -17.6, -11.8, -7.7], "optB88-vdW": [2.46, 2.46, -10.0, -5.5, -2.3], "RPBE": [2.1, 2.1, -6.2, -2.3, 0.3], "log10_prefactor": 16.1}]}, "the_precursor_alone": {"about": "One dose and purge of the precursor on the clean face at 400 °C, in rev-vdW-DF2's simulation.", "gases_given_off_less_taken_up_per_nm2": {"WOCl4(g)": -5.4, "WOCl3(g)": 2.6, "Cl2(g)": 1.2, "WO2Cl2(g)": 0.52, "WCl4(g)": 0.2}, "left_on_each_nm2": {"Cl*": 9.3, "O*": 1.7}, "doubt": "For its gases to leave at 400 °C, the model's crowding has to weaken their binding: WOCl3's by at least 2.3 eV, Cl2's by at least 3.4 eV and WO2Cl2's by at least 1.5 eV. On a real face they may stay, or react in another way.", "one_of_its_routes": "WOCl4(g) → WOCl3(g) + Cl*", "steps": [{"step": "WOCl4(g) → WOCl4*", "values": "as above"}, {"step": "WOCl4* → WOCl3* + Cl*, with no saddle by assumption", "values": "as above"}, {"step": "WOCl3* → WOCl3(g)", "rev-vdW-DF2": [5.07, 5.07, -33.8, -24.6, -18.1], "r²SCAN+rVV10": [5.44, 5.44, -37.8, -27.9, -20.9], "optB88-vdW": [5.01, 5.01, -33.2, -24.1, -17.7], "RPBE": [3.43, 3.43, -16.4, -10.2, -5.9], "log10_prefactor": 20.0}]}, "by_thermodynamics": {"about": "Each reactant's most favourable overall reaction by itself or with the film, whatever its rate, among the calculated solids and this network's gases, by rev-vdW-DF2's free energy at 300 °C.", "WOCl4": "none", "SiH4": {"reaction": "1/2 W(s) + SiH4(g) → 1/2 WSi2(s) + 2 H2(g)", "electronic energy, and free energy at 200, 300 and 400 °C with each gas at 1 bar, in eV": {"rev-vdW-DF2": [-0.68, -1.17, -1.27, -1.36], "r²SCAN+rVV10": [-0.68, -1.17, -1.26, -1.36], "optB88-vdW": [-0.47, -0.96, -1.05, -1.15], "RPBE": [-0.46, -0.96, -1.05, -1.15]}, "agreement": "The functionals agree on the sign at 300 °C, where they differ by up to 0.22 eV, or 19% of its mean size."}}, "decomposition_in_the_gas": {"method": "Single points in Gaussian bases in our DFT code, on PBE0-D3(BJ) structures, for the single steps that a search with the learned potential OrbMol-v2 found likeliest. Saddles have transition-state theory's rates, and bonds that break without one a ceiling, from rejoining at every collision. The rates are for 10 Pa of the vapour in 100 Pa of N2, and are forward ones alone, so less is lost where the products rejoin. Surfaces, chains and routes of several steps aren't counted, and can be far faster. Against 5 measured rates of silanes' and aluminium alkyls' eliminations at high pressure, the rates were off by a mean factor of 18.1 in ωB97M-V, 19.8 in PBE0-D3(BJ) and 86.0 in r²SCAN-D4. As free-energy barriers, in ωB97M-V, 8 differences between them of over 0.2 eV (0.68 on average) were 29% off, and 100% had the right sign. So ωB97M-V missed our pass mark (tenfold, with differences under 50% off and 85% right in sign). No transition metal's rate was checked, nor the slowing at low pressure. These rates aren't in the simulation.", "WOCl4": {"fastest_at_400_°C": "WOCl4 → WOCl3 + Cl", "log10 of a ceiling on the calculated channels' forward rate per second at 200, 300 and 400 °C": {"ωB97M-V": [-11.9, -7.3, -4.2], "PBE0-D3(BJ)": [-13.7, -8.6, -5.3], "r²SCAN-D4": [-15.8, -10.2, -6.5], "ωB97M(2)": [-13.5, -8.5, -5.1], "CCSD(T)": [-12.6, -7.8, -4.6]}}, "SiH4": {"fastest_at_400_°C": "SiH4 → SiH2 + H2", "doubts": ["This molecule is one of the check's. At 837 °C and high pressure, ωB97M-V's rate for single molecules is 7.4 times too slow."], "log10 of the calculated channels' forward rate per second at 200, 300 and 400 °C": {"ωB97M-V": [-13.9, -9.4, -6.3], "PBE0-D3(BJ)": [-14.8, -10.2, -6.9], "r²SCAN-D4": [-15.2, -10.5, -7.2], "ωB97M(2)": [-14.9, -10.2, -7.0], "CCSD(T)": [-14.4, -9.8, -6.7]}}}}, "simulated_growth": {"about": "Simulated every 25 °C. Growth is the metal's atoms a nm² in the last cycle, and counts from 0.15. It's unlimited, as in chemical vapour deposition, if it's over 30 or if a dose of the precursor by itself still deposits over a quarter as much after 200 to 1,900 s of it, on the shared steps, which lack any traps or routes that this cycle's add. That deposit may then still be changing, by tenfold or more. What one reactant deposits otherwise is named at about that share, and etching is a net loss of the metal. Such rates assume an endless supply of gas. Self-limited growth needn't be saturated, since the cycle may clear the residues that stop a reactant by itself. A window is where growth is self-limited, the metal's share of the deposit is within 9 at.% of the film's, the precursor doesn't go on depositing with its residues, and no foreign solid is named. One is named only if it's favoured at the end of every dose (in unlimited growth, of the precursor's), among the elements and the incomplete set of compounds, nearly all binary, that were calculated. The face also has to hold over one atom a nm² of each of its foreign elements, even if only in whole ligands, so a solid may be favoured within a window too. Of several, the one that gains most for each of its atoms is named, though another may be more stable. All four functionals put every checked deposition from a halide, a carbonyl or RuO4 too far uphill, by about half of its enthalpy's mean size, so a lack of growth, or etching, may be false even where they agree.", "doubt": "SiO or WCl4 or WO2Cl2 or WOCl3 leaves as fast as its vapour pressure in the model allows at 125 to 175 and 600 to 650 °C in rev-vdW-DF2; 75 °C in r²SCAN+rVV10; 75, 175 to 200 and 550 to 650 °C in optB88-vdW. That rate is an upper bound, and the pressure can be several powers of ten off, so any etching, onset or end of growth there is unsure. Whether rev-vdW-DF2 has a window rests on which adsorbates are assumed to crowd each other.", "rev-vdW-DF2": {"outcomes": {"50 °C": "no growth of W, with solid SiO2 favoured", "75 °C": "no growth of W, with solid WSi2 favoured", "100 to 125 °C": "self-limited growth, with solid WSi2 favoured", "150 to 175 °C": "self-limited growth", "200 to 275 °C": "self-limited growth, with solid SiO2 favoured", "300 to 650 °C": "self-limited growth"}, "°C": [100, 150, 200, 250, 300, 350, 400], "W in a cycle": [0.62, 2.4, 0.15, 0.56, 1.6, 2.7, 3.6], "W from the precursor alone": [0.021, 0, 0, 0, 0, 0, 0], "at_75_°C_where_the_cycles_give_no_growth": {"left_on_each_nm2": {"H*": 12, "Si*": 12, "SiCl*": 3.1, "Cl*": 2.1}, "most_limiting_step": "SiCl* + Cl* → SiCl2*, in the dose and purge of WOCl4. Its barrier on the bare face is 1.32 eV. Made ten times faster both ways, it raises the growth a few cycles later from 0.098 to 0.22, the most of 17 tried that pile up no residue. Over the last 20 of 200 more cycles the mean growth is 0.21 with that haste, and 0.098 without."}}, "r²SCAN+rVV10": {"outcomes": {"50 to 650 °C": "no growth of W, with solid SiO2 favoured"}, "°C": [100, 150, 200, 250, 300, 350, 400], "W in a cycle": [0.0099, 0, 0, 0, 0, 0, 0], "W from the precursor alone": [0, 0, 0, 0, 0, 0, 0], "at_400_°C_where_the_cycles_give_no_growth": {"left_on_each_nm2": {"Si*": 17, "O*": 14}}}, "optB88-vdW": {"outcomes": {"50 to 75 °C": "no growth of W, with solid SiO2 favoured", "100 °C": "self-limited growth, with solid WSi2 favoured", "125 to 200 °C": "self-limited growth", "225 to 250 °C": "self-limited growth, with solid SiO2 favoured", "275 to 650 °C": "self-limited growth"}, "°C": [100, 150, 200, 250, 300, 350, 400], "W in a cycle": [0.48, 3.5, 2.2, 1.2, 1.4, 2.6, 4.0], "W from the precursor alone": [0.02, 0, 0, 0, 0, 0, 0], "at_75_°C_where_the_cycles_give_no_growth": {"left_on_each_nm2": {"H*": 11, "SiCl*": 7.5, "Si*": 4.8, "Cl*": 1.6}}}, "RPBE": {"outcomes": {"50 to 175 °C": "no growth of W, with solid SiO2 favoured", "200 to 325 °C": "no growth of W", "350 to 400 °C": "self-limited growth", "425 to 650 °C": "etching"}, "°C": [100, 150, 200, 250, 300, 350, 400], "W in a cycle": [0, 0, 0, 0, 0.045, 0.24, 0.16], "W from the precursor alone": [0, 0, 0, 0, 0, -0.009, -0.38], "at_325_°C_where_the_cycles_give_no_growth": {"left_on_each_nm2": {"Si*": 17, "O*": 3.7, "Cl*": 3.2}, "most_limiting_step": "WCl* → W* + Cl*, in the dose and purge of WOCl4. Its barrier on the bare face is 0.77 eV. Made ten times faster both ways, it raises the growth a few cycles later from 0.12 to 0.36, the most of 32 tried that pile up no residue. Over the last 20 of 200 more cycles the mean growth is 0.36 with that haste, and 0.12 without. It makes a bare adatom, which real growth may not need."}}, "rev-vdW-DF2, if every adsorbate crowds every other": {"50 to 325 °C": "no growth of W, with solid WSi2 favoured", "350 to 525 °C": "no growth of W, with solid SiO2 favoured", "550 to 575 °C": "no growth of W, with solid WSi2 favoured", "600 to 650 °C": "self-limited growth"}, "rev-vdW-DF2, if a metal atom can join or leave the film with one halogen, as at a kink": {"50 °C": "no growth of W, with solid SiO2 favoured", "75 to 100 °C": "self-limited growth, with solid WSi2 favoured", "125 to 175 °C": "self-limited growth", "200 to 275 °C": "self-limited growth, with solid SiO2 favoured", "300 to 650 °C": "self-limited growth"}}, "one_simulated_cycle": {"about": "Cycle 4 of rev-vdW-DF2's simulation at 325 °C, on each nm². Only the largest amounts are given.", "doses": [{"dose": "WOCl4", "gases_given_off_less_taken_up": {"WOCl4(g)": -34, "WOCl3(g)": 19, "SiCl2(g)": 12, "WO2Cl2(g)": 7.4, "WCl4(g)": 5.3, "SiCl4(g)": 1.6, "Cl2(g)": 0.046}, "left_after_its_purge": {"Cl*": 7.7, "O*": 3.8, "SiCl3*": 3.4}}, {"dose": "SiH4", "gases_given_off_less_taken_up": {"H2(g)": 38, "SiH4(g)": -19, "SiCl2(g)": 4.6, "SiHCl3(g)": 1.0, "SiH3Cl(g)": 0.029}, "left_after_its_purge": {"Si*": 17, "Cl*": 5.6, "O*": 3.8}}]}, "simulated_window_up_to_400_°C": {"rev-vdW-DF2": "150 to 175 and 300 to 400 °C", "r²SCAN+rVV10": "none", "optB88-vdW": "125 to 200 and 275 to 400 °C", "RPBE": "350 to 400 °C", "agreement": "The functionals disagree on whether there is one.", "rev-vdW-DF2, if every adsorbate crowds every other": "none", "rev-vdW-DF2, if a metal atom can join or leave the film with one halogen, as at a kink": "125 to 175 and 300 to 400 °C", "caveat": "Within rev-vdW-DF2's window, a long dose of the precursor by itself favours solid WCl3. It might go on decomposing on that solid, which the model can't show, so a real window may end far lower.", "solids_within_a_cycle": "At 325 °C rev-vdW-DF2 favours solid WCl3 after WOCl4, by 0.11 eV an atom; and WSi2 after SiH4, by 0.73 eV an atom. The model keeps such atoms on top, for another dose to remove, so a real film may be less pure, or that solid.", "self-limited growth, without the window's other conditions": {"rev-vdW-DF2": "100 to 400 °C", "r²SCAN+rVV10": "none", "optB88-vdW": "100 to 400 °C", "RPBE": "350 to 400 °C"}}}